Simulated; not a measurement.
{"film": "amorphous Ga–Zn oxide (Ga:Zn = 2:1)", "atoms_in_a_cell": {"Ga": 48, "Zn": 24, "O": 96}, "method": "Plane-wave PAW calculations in our DFT code, on periodic amorphous cells of about 72 metal atoms, which a learned potential quenched and r²SCAN relaxed. The other methods are single points there, and the nuclei are at rest. DD-PBE0 has 1/ε∞ of exact exchange, and HISS is a double range-separated hybrid. DD-RSH-CAM has Thomas and Fermi's range here, counting the d shells, which isn't fitted to ε(q) as the published method's is. In the gaps that share is 0.313 and that range 1.29 Å⁻¹, while for ε∞ DD-PBE0's share is 1.11 over r²SCAN's ε∞ of the cell. The structures are from the one k-point (¼, ¼, ¼), and the levels and masses from a 2×2×2 mesh that includes Γ. Permittivities are by perturbation theory, with the field on a shifted 2×2×2 mesh. The middle of the smooth cutoff is at 540 eV, or 510 in the hybrids and 570 in TASK, and the ageing's trials were at 330.", "film's_making": "The film is modelled by 8 cubic, periodic and stoichiometric cells of 168 atoms, with no surface and no hydrogen of their own. A learned potential cooled each from a melt, at 10 K/ps from 1,900 to 700 K, at no pressure. r²SCAN relaxed the cells to zero pressure, though a cube keeps a shear stress of about 1 GPa, and aged them: it put a vacancy (neutral, and +2) or a proton at each O, or a hydride beside each metal atom, relaxed, undid that and relaxed again, and kept any form that was over 0.04 eV lower with no O–O or metal–metal bond. A wider search can still find lower ones. A sputtered or ALD film isn't made so, and its structure may differ.", "definitions": "The gap is from the highest filled level to the lowest empty one. The former is a localised tail state, so it isn't a Tauc gap. An edge's zero is the electrostatic potential within 0.5 Å of the O nuclei, less the free atom's, as a mean. It depends on the PAW datasets, so only changes between films in one method mean anything. Those aren't band offsets, since the zero moves with O's neighbours, as a core level does. The mass is the mean of three at the conduction band's minimum, with no carriers. The ions' part is harmonic and at fixed strain, and one soft mode can raise it greatly, so a film's is its cells' median. A metal atom is bonded to each O within 2.65 Å for In, 2.4 for Ga and 2.5 for Zn. The number of atoms that a state is spread over is the inverse of the sum of their shares' squares. Bragg strength is the mean of the three largest |⟨exp(ik·r)⟩|², and crystal-like atoms are counted by Steinhardt's q₆, each for the more ordered of the cations and the anions. A cell that passed 0.35 or 25% was dropped.", "known_errors": "In one cell of InGaZnO₄, Γ alone gave gaps within 0.05 eV (1.1%) of this mesh's in r²SCAN, TASK, HSE06, PBE0, DD-RSH-CAM and G₀W₀, and finer meshes raised r²SCAN's ε∞ by 0.4%. G₀W₀'s gap there, at Γ, was 21% wider from HSE06 than from r²SCAN. Before any ageing, eight cells of InGaZnO₄ that were three times as large had mean gaps at Γ 11 ± 4% narrower in r²SCAN and 7 ± 2% in HSE06 than eight of this size (with standard errors). So the gap isn't converged in size, probably since a larger cell holds a deeper tail state. In r²SCAN those cells were 1.3 ± 0.8% denser, and their mean bonds 0.1 to 0.2% longer. For ten cells drawn at random across the films, r²SCAN in VASP (at 600 eV, with its own PAW datasets) gave gaps at Γ 1.2 to 2.7% narrower than our DFT code's, and pressures of 0.8 to 1.1 GPa, which our DFT code's stiffnesses turn into 0.8 to 1.2% more volume. With harder datasets, at 750 eV and Γ alone, one of them had −0.6 GPa.", "lab_check": "Against measured films, r²SCAN's densities of InGaZnO₄, In₂O₃ and Ga₂O₃ were 2.3% off and the peaks of six bond lengths 0.9% (root mean squares), within our bars of 5 and 2%. Ten measured gaps, of eight compositions from In:Ga:Zn 1:0:1 to Ga₂O₃, were compared with the nearest of ours. On average HSE06's were 21% too narrow, which misses our bar of 15%, r²SCAN's 56%, TASK's 25% and those of G₀W₀ on r²SCAN 6%, while HISS's were 8% too wide, DD-PBE0's 9% and DD-RSH-CAM's 34%. A measured gap is an extrapolated onset, which leaves out the tail states that set these. HSE06's changes with composition were off by 18% of the measured changes (0.14 eV), within our bar of 50%. With no bar set, for InGaZnO₄ and Ga₂O₃ the root of DD-PBE0's ε∞ was 3 to 5% under the refractive index at 620 to 980 nm, and that ε∞ with the ions' part was 1 and 10% over the static permittivity. The masses and edges weren't checked.", "cell": 7, "structure_in_r²SCAN": {"cube's_side_Å": 12.9038, "positions_Å": ["Ga 10.175 6.055 1.832", "Ga 12.413 3.548 12.273", "Ga 3.312 10.289 7.492", "Ga 6.636 9.893 4.919", "Ga 10.818 9.415 7.490", "Ga 9.453 8.273 4.591", "Ga 7.459 2.974 3.000", "Ga 12.149 9.082 3.005", "Ga 7.672 12.610 3.784", "Ga 11.293 1.645 9.859", "Ga 4.050 4.072 10.573", "Ga 0.130 2.982 4.587", "Ga 12.200 10.876 0.285", "Ga 4.881 0.094 7.217", "Ga 1.911 7.652 1.577", "Ga 12.403 4.973 9.532", "Ga 4.525 9.720 10.503", "Ga 7.008 7.122 1.678", "Ga 4.543 8.033 3.305", "Ga 5.576 2.680 0.160", "Ga 8.459 6.374 12.186", "Ga 7.207 6.312 9.329", "Ga 6.345 9.388 8.068", "Ga 0.227 1.365 6.991", "Ga 12.496 6.724 12.567", "Ga 5.256 6.547 11.732", "Ga 3.027 2.470 5.390", "Ga 2.298 4.741 7.849", "Ga 9.114 3.281 0.279", "Ga 7.475 0.799 12.410", "Ga 2.571 0.571 2.773", "Ga 9.729 12.025 1.508", "Ga 1.305 9.367 11.630", "Ga 11.779 8.041 10.007", "Ga 7.171 11.558 9.994", "Ga 9.267 5.094 4.781", "Ga 8.273 1.461 9.389", "Ga 0.432 11.670 4.795", "Ga 7.699 3.909 7.179", "Ga 10.900 4.057 6.880", "Ga 1.794 8.629 4.851", "Ga 7.934 12.293 6.994", "Ga 10.819 12.631 7.420", "Ga 5.238 12.255 1.591", "Ga 4.151 3.397 2.516", "Ga 4.773 9.287 0.495", "Ga 7.661 9.996 2.079", "Ga 8.736 8.894 10.183", "Zn 4.780 0.939 10.583", "Zn 10.812 0.816 12.461", "Zn 4.814 4.521 7.131", "Zn 6.181 1.840 5.583", "Zn 10.678 3.008 2.634", "Zn 0.728 7.415 7.450", "Zn 2.497 4.652 0.132", "Zn 2.470 12.802 9.342", "Zn 10.560 11.405 10.293", "Zn 2.720 11.770 12.450", "Zn 0.338 10.410 8.514", "Zn 0.430 4.814 2.094", "Zn 3.736 7.245 6.544", "Zn 1.405 2.584 9.710", "Zn 3.768 11.139 4.510", "Zn 9.247 4.074 9.806", "Zn 2.423 1.876 12.558", "Zn 10.250 11.177 4.761", "Zn 10.111 9.052 12.859", "Zn 12.200 6.339 4.713", "Zn 5.842 5.286 4.395", "Zn 7.069 6.919 6.281", "Zn 2.452 5.507 4.399", "Zn 12.902 0.707 2.023", "O 1.055 10.781 12.828", "O 11.960 6.096 1.308", "O 7.658 5.703 7.688", "O 0.625 4.696 4.031", "O 1.142 7.815 12.732", "O 4.127 4.709 3.717", "O 4.877 8.353 11.801", "O 8.946 2.613 2.014", "O 8.542 5.709 10.469", "O 12.292 2.260 3.059", "O 7.145 0.467 10.582", "O 9.618 2.237 10.474", "O 2.427 6.518 7.787", "O 7.527 2.668 12.507", "O 4.313 1.369 5.982", "O 9.012 0.066 8.499", "O 9.030 0.227 0.196", "O 3.097 2.219 3.494", "O 11.450 0.123 10.841", "O 7.040 11.078 8.172", "O 2.414 3.280 11.155", "O 11.538 12.493 1.098", "O 5.059 9.692 3.986", "O 9.409 12.280 3.291", "O 1.442 1.247 8.385", "O 11.960 10.605 4.086", "O 8.720 10.700 10.390", "O 4.325 11.045 0.576", "O 3.826 4.069 8.736", "O 6.412 8.905 1.317", "O 10.863 4.257 8.718", "O 9.101 10.369 1.104", "O 2.904 10.111 11.174", "O 1.000 8.471 2.979", "O 7.122 1.425 3.973", "O 7.135 11.632 5.264", "O 6.204 3.641 6.187", "O 8.609 8.171 11.854", "O 8.517 6.790 5.031", "O 4.593 9.408 8.664", "O 6.654 0.712 7.117", "O 0.825 3.586 0.607", "O 12.540 12.576 6.245", "O 7.295 8.221 9.183", "O 12.053 2.856 6.136", "O 0.790 7.193 5.464", "O 6.594 8.803 6.377", "O 4.099 12.484 3.035", "O 11.522 1.275 8.099", "O 5.641 5.893 10.082", "O 12.529 2.745 10.625", "O 9.584 12.363 6.100", "O 11.053 10.465 11.866", "O 2.966 0.377 11.279", "O 8.072 9.370 3.791", "O 6.691 6.255 0.038", "O 7.603 4.515 3.940", "O 9.408 5.108 0.268", "O 0.776 4.093 8.540", "O 11.681 9.413 1.301", "O 11.006 7.765 3.705", "O 1.898 10.525 4.750", "O 2.928 4.186 6.132", "O 10.324 4.857 3.213", "O 11.209 7.633 11.706", "O 5.956 6.880 3.135", "O 4.343 11.404 6.417", "O 5.177 2.718 11.232", "O 3.666 8.334 1.653", "O 2.756 8.864 6.549", "O 2.061 5.842 1.680", "O 12.502 5.213 11.433", "O 5.951 3.183 1.958", "O 3.861 5.396 11.900", "O 2.038 11.168 8.427", "O 8.835 7.291 1.687", "O 3.199 7.387 4.359", "O 3.752 3.064 0.745", "O 5.258 6.190 6.162", "O 10.917 2.711 0.172", "O 6.832 11.681 2.358", "O 5.811 0.710 0.387", "O 10.226 8.569 9.087", "O 11.210 11.087 8.390", "O 10.892 5.547 5.809", "O 9.826 9.486 5.954", "O 12.579 9.047 7.312", "O 1.321 1.865 5.494", "O 5.785 10.924 10.925", "O 0.245 9.269 10.160", "O 7.775 3.108 8.803", "O 1.018 12.810 3.487", "O 1.831 0.681 1.074", "O 9.186 3.682 6.140", "O 12.515 6.711 8.994", "O 4.394 0.100 8.938"], "greatest_shear_stress_from_being_held_cubic_GPa": 0.9}, "network_in_r²SCAN": {"percent_of_atoms_by_their_number_of_bonds": {"Ga": {"4": 88, "5": 12}, "Zn": {"4": 88, "5": 12}, "O": {"2": 3, "3": 84, "4": 12}}, "bonds'_quartiles_Å": {"Ga–O": [1.826, 1.86, 1.895], "Zn–O": [1.934, 1.976, 2.035]}, "percent_of_linked_polyhedra_that_share": {"a corner": 93, "an edge": 7, "a face": 0}, "radius_of_a_cell's_widest_void_to_the_nuclei_Å": 2.7, "Bragg_strength": 0.15, "percent_of_crystal-like_atoms": 1, "mean_Bader_charges_e": {"Ga": 1.96, "Zn": 1.33, "O": -1.31}}, "edge_states_in_HSE06": {"highest_filled": {"atoms_that_it_is_spread_over": 10, "percent_on": {"Ga": 3, "Zn": 19, "O": 78}}, "lowest_empty": {"atoms_that_it_is_spread_over": 154, "percent_on": {"Ga": 31, "Zn": 17, "O": 52}}}, "warnings_on_these_values": ["permittivities: soft_polar_mode"], "values": {"gap, in eV": {"r²SCAN": 1.65, "TASK": 2.74, "HSE06": 2.89, "HISS": 3.79, "DD-PBE0": 4.23, "DD-RSH-CAM": 5.07, "G₀W₀ on r²SCAN": 3.69}, "valence edge against a reference at the O atoms, in eV": {"r²SCAN": -9.74, "TASK": -10.17, "HSE06": -10.63, "HISS": -11.6, "DD-PBE0": -11.5, "DD-RSH-CAM": -12.34}, "conduction edge against a reference at the O atoms, in eV": {"r²SCAN": -8.09, "TASK": -7.43, "HSE06": -7.74, "HISS": -7.8, "DD-PBE0": -7.27, "DD-RSH-CAM": -7.28}, "electron's effective mass, in m₀": {"r²SCAN": 0.289, "TASK": 0.345, "HSE06": 0.31}, "optical permittivity ε∞": {"r²SCAN": 3.51, "DD-PBE0": 3.15}, "ions' part of the static permittivity": {"r²SCAN": 7.2}, "density, in g/cm³": {"r²SCAN": 4.99}, "mean Ga–O bond, in Å": {"r²SCAN": 1.866}, "mean Zn–O bond, in Å": {"r²SCAN": 2.006}, "mean number of bonds of Ga": {"r²SCAN": 4.12}, "mean number of bonds of Zn": {"r²SCAN": 4.12}, "mean number of bonds of O": {"r²SCAN": 3.09}}, "ageing_in_r²SCAN": {"trials": 360, "of_which_lowered_the_cell": 0, "lower_forms_taken": 0, "each_cell's_fall_in_energy_eV": [0.0], "like_trials_afterwards_at_random_sites": 24, "falls_of_over_0.04_eV_in_those": []}, "note_on_the_runs": "A run of the ageing, or of its test, holds dozens to hundreds of relaxations, of which only the longest gives the steps and atoms below. A figure in a warning there is one run's.", "run_times": ["anneals by molecular dynamics, and relaxations with a learned potential, and not DFT, 7 runs (168 atoms): 103 to 1,200 s each on one shared H100.", "r²SCAN relaxation of the atoms and the volume, in our DFT code (168 atoms): 34 s on 16 vCPUs (AMD EPYC).", "r²SCAN relaxations that age the cell, in our DFT code (167 atoms): 1,074 s on one H200.", "permittivities by perturbation theory, in r²SCAN and then DD-PBE0, in our DFT code (168 atoms): 177 s on one H200.", "single points in r²SCAN, TASK, HSE06, HISS, DD-PBE0, DD-RSH-CAM, with the search for lower states, in our DFT code (168 atoms): 183 s on one H200.", "G₀W₀ on r²SCAN, in our DFT code (168 atoms): 42 s on one H200.", "effective masses by perturbation theory, in r²SCAN, TASK and HSE06, in our DFT code (168 atoms): 20 s on one H200.", "r²SCAN relaxations that test the cell's ageing, in our DFT code (167 atoms): 81 s on one H200."]}